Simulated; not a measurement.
{"formula": "Co2PdPt4Cu", "space_group": "P4mm", "property": "plasma frequency and Fermi velocity", "method": {"name": "r²SCAN", "program": "The DFT code and BoltzTraP2 26.3.1", "known_error": "In our tests on 28 metals, its plasma frequencies missed the measured ones by 13% in the median and were mostly too high, most of all in the magnets Fe and FeSn, at 1.7 and 2.6 times the measured."}, "notes": ["BoltzTraP2 interpolated the bands from 1143 irreducible k-points. The sums over the Fermi surface are at 300 K, without spin–orbit coupling. The plasma frequency is Drude's, unscreened. All electrons are taken to have one mean free path λ, which isn't calculated. Correlations that make electrons heavier are left out.", "These are the figures of the magnetic order that is given, and can change much with that order.", "The remaining notes are on the crystal's structure and ground state.", "r²SCAN puts the magnetic metals Cr, Fe and Co too low in energy beside many of their compounds, so one that has been made can seem unstable, most of all where that element is among its competing phases.", "r²SCAN can give a metal moments that are too large, or that the real one lacks, and can choose the wrong order."], "caution": "The crystal's structure or ground state is in some doubt; see the notes after the results.", "values": {"plasma_frequency_eV": 6.14, "rms_fermi_velocity_1e5_m_per_s": 4.86, "resistivity_times_mean_free_path_1e-16_ohm_m2": 7.59, "lowest_plasma_frequency_eV": 4.45, "highest_plasma_frequency_eV": 6.82, "resistivity_times_mean_free_path_along_best_axis_1e-16_ohm_m2": 5.96, "resistivity_times_mean_free_path_along_worst_axis_1e-16_ohm_m2": 16.7, "spin_polarisation_of_current_percent": 32}, "structure": {"cell": {"a": 2.711, "c": 15.037}, "sites": [["Co", "1a", 0, 0, 0], ["Co", "1a", 0, 0, 0.2458], ["Pd", "1a", 0, 0, 0.5017], ["Pt", "1b", 0.5, 0.5, 0.1228], ["Pt", "1b", 0.5, 0.5, 0.3639], ["Pt", "1b", 0.5, 0.5, 0.6378], ["Pt", "1b", 0.5, 0.5, 0.8813], ["Cu", "1a", 0, 0, 0.758]], "relaxed_in": "r²SCAN", "starting_structure": "a calculated one, made by putting other elements into a structure from the Materials Project or the Crystallography Open Database and relaxing it with the learned potential PET-OMat"}, "ground_state": {"method": "r²SCAN", "program": "dft", "energy_above_hull_meV_per_atom": 19, "magnetic_order": "ferromagnetic", "kind_of_order_is_decided_in_this_method": false}, "notes_on_the_results": {"notes": ["The plasma frequency is 6.82 eV in the ab plane and 4.45 along c, with a root mean square of 6.14.", "The resistivity times λ is 5.96 × 10⁻¹⁶ Ω m² in the ab plane and 16.7 along c, with a harmonic mean of 7.59.", "The mean plasma frequency is 4.98 eV for the majority spin and 3.58 eV for the minority spin, which add in squares. In these sums the two spins have 0.21 and 0.64 states per eV and atom, with root-mean-square velocities of 8.00 and 3.26 × 10⁵ m/s. With one relaxation time, the current's spin polarisation is 32%, in favour of the majority spin.", "The remaining notes are on the crystal's structure and ground state.", "The magnetic order is undecided, since the lowest states are too close to rank with confidence."]}, "run_times": {"this_property": ["r²SCAN single point with band energies, 10 runs (8 atoms, 784 k-points, spin-polarised): from 23 s (bands at 84 k-points) to 53 s (bands at 381 k-points) on 16 vCPUs (AMD EPYC), summing to 6.8 min.", "BoltzTraP2, band interpolation and Boltzmann transport, 4 runs (8 atoms): from 38 s (28 bands, 455 irreducible k-points) to 53 s (29 bands, 180 irreducible k-points) on 4 vCPUs (Intel Xeon), summing to 3.1 min.", "Together these used 2.0 vCPU-hours."]}}